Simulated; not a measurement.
{"formula": "Ti6Fe5Ir", "space_group": "Immm", "property": "electric field gradients and quadrupole couplings", "method": {"name": "r²SCAN", "program": "dft", "known_error": "These runs use the DFT code's usual PAW data, as the ground state did."}, "notes": ["The gradients are for atoms at rest. Vzz is the tensor's principal value of largest size. A coupling is the size of eQVzz/h, for the isotope's tabulated quadrupole moment Q (Stone, IAEA, INDC(NDS)-0833, 2021). A site's number counts its element's sites in the structure's order.", "Spin–orbit coupling is left out, which can move the gradients at and beside Ir. In our tests it moved some heavy elements' by next to nothing, and Bi's in Bi₂Se₃ by over half.", "The gradients are those of the magnetic state, whose order, uneven filling of the orbitals or slight distortion can give a site a gradient or an asymmetry that the structure's symmetry forbids. Where it makes a site's atoms differ, the largest is given. An NQR line leaves out the hyperfine field of that order, which would split it.", "The remaining notes are on the crystal's structure and ground state.", "r²SCAN puts the magnetic metals Cr, Fe and Co too low in energy beside many of their compounds, so one that has been made can seem unstable, most of all where that element is among its competing phases.", "r²SCAN can give a metal moments that are too large, or that the real one lacks, and can choose the wrong order."], "caution": "Some of these results are doubtful; see the notes after them.", "values": {"sites": {"Ti1": {"Vzz_1e21_V_per_m2": 0.56, "asymmetry": 0.69, "isotope": "49Ti", "quadrupole_coupling_size_MHz": 3.37, "highest_NQR_line_MHz": 0.687}, "Ti2": {"Vzz_1e21_V_per_m2": -0.61, "asymmetry": 0.3, "isotope": "49Ti", "quadrupole_coupling_size_MHz": 3.64, "highest_NQR_line_MHz": 0.772}, "Fe1": {"Vzz_1e21_V_per_m2": 0.98, "asymmetry": 0.15}, "Fe2": {"Vzz_1e21_V_per_m2": -0.28, "asymmetry": 0.88}, "Fe3": {"Vzz_1e21_V_per_m2": -0.39, "asymmetry": 0.12}, "Ir": {"Vzz_1e21_V_per_m2": 2.05, "asymmetry": 0.6, "Vzz_axis": "along b", "isotope": "191Ir", "quadrupole_coupling_size_MHz": 40.4, "highest_NQR_line_MHz": 21.4}}}, "structure": {"cell": {"a": 4.242, "b": 5.993, "c": 12.699}, "sites": [["Ti", "4g", 0, 0.2417, 0], ["Ti", "8l", 0, 0.2541, 0.33], ["Fe", "2b", 0, 0.5, 0.5], ["Fe", "4i", 0, 0, 0.1667], ["Fe", "4j", 0.5, 0, 0.3341], ["Ir", "2c", 0.5, 0.5, 0]], "relaxed_in": "r²SCAN", "starting_structure": "a guess, made by putting other elements into another crystal's structure, and relaxing or resizing it with learned potentials"}, "ground_state": {"method": "r²SCAN", "program": "dft", "energy_above_hull_meV_per_atom": 3, "magnetic_order": "ferrimagnetic"}, "notes_on_the_results": {"notes": ["By Löwdin's projections in the DFT code, Ir's d orbitals hold 8.00 electrons, and dxy + dx²−y² − (dxz + dyz)/2 − dz² is +0.02, with z along the axis of Vzz. These counts move charge from anions to cations, so they compare only between sites with like neighbours, and to about 0.03 electron. A positive imbalance makes Vzz more positive, but uneven p orbitals, which aren't counted, often outweigh it.", "The gradient at Ir is less sure than the known error says.", "At Ti1, Ti2, Fe1, Fe2 and Fe3, a coarser mesh of k-points may change the gradient by up to a quarter, or by 0.04 × 10²¹ V/m² where it is small.", "Where the asymmetry is near 1, Vzz's sign and axis say little."]}, "run_times": {"this_property": ["r²SCAN single point with electric field gradients (12 atoms, 1,125 k-points, spin-polarised): 88 s on 16 vCPUs (Intel Xeon).", "r²SCAN single point with electric field gradients on a coarser k-mesh as a check (12 atoms, 540 k-points, spin-polarised): 3.2 min on 4 vCPUs (Intel Xeon).", "r²SCAN single point (12 atoms, 540 k-points, spin-polarised): 54 s on 16 vCPUs (AMD EPYC).", "Together these used 51 vCPU-minutes."]}}